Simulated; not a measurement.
{"formula": "CsCl", "space_group": "Pm-3m", "property": "an insulator's onset of absorption, refractive index and limiting solar efficiency", "method": {"name": "an absorption spectrum, starting from the crystal as relaxed in r²SCAN+rVV10", "program": "dft", "settings": {"gap": "own", "wavelength": 589, "thickness": 500}, "run_in": "r²SCAN+rVV10", "by_quantity": ["optical gap: r²SCAN+rVV10 with independent particles and r²SCAN+rVV10's gap, where absorption reaches 1 per μm", "birefringence: r²SCAN+rVV10 with independent particles and r²SCAN+rVV10's gap, at 589 nm; in size", "birefringence: r²SCAN+rVV10 with independent particles and r²SCAN+rVV10's gap, at long wavelengths; in size", "electronic permittivity: r²SCAN+rVV10 with independent particles and r²SCAN+rVV10's gap", "refractive index: r²SCAN+rVV10 with independent particles and r²SCAN+rVV10's gap, at 589 nm", "refractive index: r²SCAN+rVV10 with independent particles and r²SCAN+rVV10's gap, at long wavelengths"], "in_general": "Direct transitions are summed as independent particles, usually on r²SCAN's bands, and all are moved by one shift, to the chosen method's least direct gap. Excitons, local fields, phonons and spin–orbit coupling are left out. Abbe numbers are typically a quarter too high, and absorption near the edge is often only half the measured. The DFT code gives the shifted dielectric function and the gap's transitions, from few k-points, since it interpolates by k·p theory. Our own scripts work out the absorption, indices, Kane energy and a film's limiting efficiency under NREL's ASTM G173 spectrum."}, "structure": {"cell": {"a": 4.085}, "sites": [["Cs", "1a", 0, 0, 0], ["Cl", "1b", 0.5, 0.5, 0.5]], "relaxed_in": "r²SCAN+rVV10", "starting_structure": "a measured one from the Crystallography Open Database"}, "values": {"photon_energy_at_which_absorption_reaches_1_per_μm_in_eV": 5.85, "height_of_the_onset_of_absorption_above_the_band_gap_in_eV": 0.04, "Kane_energy_of_the_transition_across_the_least_direct_gap_in_eV": 1.33, "spread_of_the_onset_of_absorption_between_polarisations_in_eV": 0, "absorption_coefficient_at_589_nm_in_per_μm": 0, "limiting_solar_efficiency_of_a_film_500_nm_thick_in_%": 0, "refractive_index_at_589_nm": 1.75, "refractive_index_at_589_nm_if_that_lies_below_the_direct_gap": 1.75, "long-wave_refractive_index_by_independent_particles": 1.73, "electronic_permittivity_by_independent_particles": 2.99, "birefringence_at_589_nm": 0, "birefringence_at_589_nm_if_that_lies_below_the_direct_gap": 0, "long-wave_birefringence_by_independent_particles": 0, "Abbe_number": 41.6}, "notes_on_the_results": {"notes": ["Optical spectrum by independent particles, in the DFT code with r²SCAN+rVV10, without excitons, local fields, phonons or spin–orbit coupling. The least direct gap is the same as in r²SCAN+rVV10, 5.81 eV. That is also its band gap.", "The transition across r²SCAN+rVV10's least direct gap, at Γ, is allowed: its Kane energy 2|p|²/m is 1.33 eV, as a mean over polarisations. Both ends of the gap are degenerate there, and the Kane energy is for one state at one end, summed over those at the other. If their numbers differ, that one state is at the end with fewer.", "Averaged over polarisations, absorption reaches 1 per μm (10⁴ cm⁻¹) at 5.85 eV, which is 0.04 eV above the band gap of 5.81 eV, and 10 per μm at 6.67 eV. At 589 nm (2.10 eV) there is none.", "Up to 13 eV, the mean ε₂ has peaks of 5.0 at 8.0 eV, 5.2 at 9.6 eV and 4.6 at 12.7 eV.", "With the ions held, the mean permittivity is 2.99 in the static limit, for a long-wave index of 1.73. At 589 nm the refractive index is 1.75. The index rises by 0.0181 from 656 to 486 nm, for an Abbe number of 41.6.", "So wide a gap takes little sunlight: a film 500 nm thick would have a limiting efficiency of 0.0%."]}, "run_times": {"this_calculation": ["r²SCAN+rVV10 single point with independent-particle optics, 2 runs (2 atoms, 256 k-points): 4 s (1 k-point for the optics, 8 empty bands) and 22 s (14 empty bands) on 4 vCPUs (Intel Xeon)."]}}